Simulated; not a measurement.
{"reaction": "HfCl3(OSiH3) → HfCl2(OSiH3) + Cl", "what": "Loss of Cl from trichloro(siloxo)hafnium as a radical, in the gas", "ligands": {"OSiH3": "siloxo"}, "about": "Each species is calculated as one uncharged molecule in vacuum, in its lowest form found, whatever its form in a real solid, liquid or vapour. Molecules are chosen to fill series, and some have never been made.", "series": ["Loss of Cl from MCl3(OSiH3) as a radical, in the gas", "Loss of Cl from HfCl3Z as a radical, in the gas"], "method": {"program": "The DFT code, in Gaussian basis sets, with all electrons and scalar relativity (X2C).", "structures": "Shapes, conformers and spins were searched with the learned potential OrbMol-v2. The lowest few of each spin were then relaxed in PBE0-D3(BJ), which also gave the harmonic vibrations. That used x2c-TZVPPall on C and H, and the energies' basis on other atoms.", "energies": "Single points on those structures, each with a search for lower electronic states, in x2c-TZVPPall (quadruple zeta from K on) with added diffuse functions, and with no counterpoise correction. Open shells are unrestricted, and so is a singlet where that lowers it. Each species has the spin that is lowest in ωB97M-V, which is the main method. ωB97M(2) is a double hybrid. Its second-order term can fail badly for a partly filled d shell, above all in the first row.", "CCSD(T)": "On restricted Hartree–Fock orbitals, in x2c-TZVPPall, plus MP2's change on going to x2c-QZVPPall with added diffuse functions. Hf to Hg instead have cc-pwCVTZ-PP and cc-pwCVQZ-PP, with core potentials. The valence is correlated, with any shells just under it, and the rest is frozen. It isn't extrapolated to a complete basis.", "thermal_terms": "An ideal gas at 1 bar, of rigid rotors with PBE0-D3(BJ)'s unscaled harmonic vibrations. The entropy of modes under about 100 cm⁻¹ is damped by Grimme's formula. Only one conformer counts, so entropies and free energies of floppy molecules are rough. All the methods share these terms, and the spin–orbit shift.", "charges_and_bond_orders": "Intrinsic charges and spin populations come from the DFT code's own form of intrinsic atomic orbitals, and bond orders are Wiberg–Mayer indices in similar orbitals.", "spin_orbit_coupling": "Its shift is that of self-consistent two-component PBE0, in a triple-zeta basis with spin–orbit core potentials on heavy atoms. A light degenerate radical has its first-order lowering instead, and a free F, Cl or Br atom has its hydride's shift plus that lowering (an atom's from the DFT code's built-in PBE atom)."}, "check_against_measurements": "This reaction counts as unchecked, as the check had too few cases like it. On 30 measured transition metals' bond enthalpies (nearly all to F, Cl or methyl, and none of them to Zr or Hf), ωB97M-V is off by a mean of 18 kJ/mol (4.8%), and passes the marks that were set beforehand.", "check_of_the_search": "Of 139 random reactions that were searched again, with 2.5 times the effort and other random starts, 0 of 263 species and 2 of 32 saddles came out over 4 kJ/mol lower. The largest fall in a barrier was 41 kJ/mol (13%). The reaction enthalpies moved by a mean of 0.1 kJ/mol (0.04%). That leaves out 1 whose repeat hadn't ended.", "products_less_reactants": {"enthalpy_at_298_K_kJ_per_mol": {"ωB97M-V": 510.4, "PBE0-D3(BJ)": 504.9, "r²SCAN-D4": 509.6, "ωB97M(2)": 507.9, "CCSD(T)": 507.4}, "agreement": "The 5 values agree on its sign. They span 5 kJ/mol, or 1% of ωB97M-V's.", "its_parts_kJ_per_mol": {"ωB97M-V electronic energy": 516.6, "spin–orbit shift": -4.0, "PBE0-D3(BJ) zero-point energy": -4.3, "heating to 298 K": 2.1}, "PBE0-D3(BJ)_entropy_at_298_K_J_per_mol_K": 146, "ωB97M-V_Gibbs_energy_at_1_bar_kJ_per_mol": {"298 K": 467, "500 K": 437, "700 K": 407}, "D3(BJ)_dispersion's_part_of_PBE0's_value_kJ_per_mol": 7.9}, "the_broken_bond_in_PBE0-D3(BJ)": {"ligand": "Cl", "distances_Å": {"Hf–Cl": 2.319}, "bond_order": 1.03, "relaxed_force_constant_N_per_m": 250, "ligand's_intrinsic_charge_e": -0.34, "ligand's_Bader_charge_e": -0.63, "electronic_energy_to_part_the_unrelaxed_fragments_kJ_per_mol": 536, "their_relaxation_afterwards_kJ_per_mol": {"the rest": -26, "the ligand": 0}}, "ceilings_on_the_rate": {"method": "A rough ceiling, as no path was searched: the equilibrium constant, times the rate at which the two products would rejoin if every collision of hard spheres 5 Å across did so, and at most kT/h. A barrier to rejoining, a change of spin or the need to line up makes the real rate lower, perhaps by powers of ten. It's the forward rate alone, in the high-pressure limit, so a small molecule at a reactor's pressure can be far slower, and a surface far faster. The rates aren't checked against measurements, and an error of 10 kJ/mol changes one 8-fold at 300 °C. The methods share their entropies, whose error can be tenfold too, and isn't in the spread.", "200 °C": {"log10_of_the_rate_per_s": {"ωB97M-V": -38.9, "PBE0-D3(BJ)": -38.3, "r²SCAN-D4": -38.8, "ωB97M(2)": -38.6, "CCSD(T)": -38.5}, "spread_across_methods_in_powers_of_ten": 0.6, "in_ωB97M-V": {"set_by": "the products' parting", "ΔH_kJ_per_mol": 510, "log10_of_the_prefactor_of_exp(−ΔH/RT)_per_s": 17.5}}, "300 °C": {"log10_of_the_rate_per_s": {"ωB97M-V": -29.1, "PBE0-D3(BJ)": -28.6, "r²SCAN-D4": -29.0, "ωB97M(2)": -28.8, "CCSD(T)": -28.8}, "spread_across_methods_in_powers_of_ten": 0.5, "in_ωB97M-V": {"set_by": "the products' parting", "ΔH_kJ_per_mol": 510, "log10_of_the_prefactor_of_exp(−ΔH/RT)_per_s": 17.4}}, "400 °C": {"log10_of_the_rate_per_s": {"ωB97M-V": -22.2, "PBE0-D3(BJ)": -21.7, "r²SCAN-D4": -22.1, "ωB97M(2)": -22.0, "CCSD(T)": -21.9}, "spread_across_methods_in_powers_of_ten": 0.4, "in_ωB97M-V": {"set_by": "the products' parting", "ΔH_kJ_per_mol": 510, "log10_of_the_prefactor_of_exp(−ΔH/RT)_per_s": 17.4}}}, "species": [{"species": "HfCl3(OSiH3)", "name": "trichloro(siloxo)hafnium", "formula": "H3Cl3HfOSi", "spin": "singlet", "starts_relaxed": {"by the learned potential": 16, "by DFT, until clearly higher": 2}, "in_PBE0-D3(BJ)": {"bonds_to_the_centre": [{"ligand": "Cl", "count": 3, "distances_Å": {"Hf–Cl": 2.319}, "bond_order": 1.03, "relaxed_force_constant_N_per_m": 250, "ligand's_intrinsic_charge_e": -0.34}, {"ligand": "OSiH3", "count": 1, "distances_Å": {"Hf–O": 1.886}, "bond_order": 1.08, "relaxed_force_constant_N_per_m": 449, "ligand's_intrinsic_charge_e": -0.32}], "angles_degrees": {"Cl–Hf–Cl": [110, 111], "Cl–Hf–O": [108, 109]}, "centre's_charge_e": {"intrinsic": 1.35, "Bader": 2.5}, "dipole_moment_D": 1.93, "highest_filled_level_eV": -9.39, "orbital_gap_eV": 7.87, "zero_point_energy_kJ_per_mol": 85.8, "entropy_at_298_K_J_per_mol_K": 433, "strongest_harmonic_infrared_bands_[cm⁻¹,km/mol]": [[389, 170], [720, 101], [953, 850], [1047, 385], [2239, 288]], "atoms_Å": "Hf 0.000 0.000 0.000; Cl 1.799 0.296 1.433; Cl -1.386 1.859 0.043; Cl -1.188 -1.909 0.566; Si 1.247 -0.382 -3.287; O 0.660 -0.207 -1.755; H 0.746 0.737 -4.120; H 2.727 -0.358 -3.234; H 0.775 -1.677 -3.833"}}, {"species": "HfCl2(OSiH3)", "name": "dichloro(siloxo)hafnium", "formula": "H3Cl2HfOSi", "spin": "doublet", "⟨S²⟩_in_ωB97M-V": 0.751, "starts_relaxed": {"by the learned potential": 24, "by DFT, until clearly higher": 5}, "in_PBE0-D3(BJ)": {"bonds_to_the_centre": [{"ligand": "Cl", "count": 2, "distances_Å": {"Hf–Cl": 2.325}, "bond_order": 1.0, "relaxed_force_constant_N_per_m": 237, "ligand's_intrinsic_charge_e": -0.38}, {"ligand": "OSiH3", "count": 1, "distances_Å": {"Hf–O": 1.895}, "bond_order": 1.06, "relaxed_force_constant_N_per_m": 428, "ligand's_intrinsic_charge_e": -0.34}], "angles_degrees": {"Cl–Hf–Cl": [124], "Cl–Hf–O": [118]}, "centre's_charge_e": {"intrinsic": 1.09, "Bader": 2.0}, "centre's_intrinsic_spin_population": 1.04, "dipole_moment_D": 1.78, "highest_filled_level_eV": -5.78, "orbital_gap_eV": 3.5, "zero_point_energy_kJ_per_mol": 81.5, "entropy_at_298_K_J_per_mol_K": 414, "strongest_harmonic_infrared_bands_[cm⁻¹,km/mol]": [[385, 91], [721, 90], [957, 814], [1045, 374], [2234, 302]], "atoms_Å": "Hf 0.000 0.000 0.000; Cl -2.130 0.726 -0.587; Cl 0.555 -0.880 2.080; Si 2.569 0.247 -2.426; O 1.374 0.143 -1.297; H 2.021 -0.134 -3.750; H 3.070 1.642 -2.470; H 3.671 -0.673 -2.054"}}, {"species": "Cl", "name": "chlorine atom", "formula": "Cl", "smiles": "[Cl]", "spin": "doublet", "⟨S²⟩_in_ωB97M-V": 0.752}], "run_times": ["search over shapes, conformers and spins, with the learned potential OrbMol-v2, 2 runs (8 to 9 atoms): 25 to 27 s each on 4 vCPUs (AMD EPYC).", "PBE0-D3(BJ) relaxations and vibrations, in the DFT code (9 atoms): 302 s on 8 vCPUs (AMD EPYC).", "single points in four functionals, with PBE0's charges and bond orders, in the DFT code (9 atoms): 90 s on 8 vCPUs (AMD EPYC).", "PBE0-D3(BJ) relaxations and vibrations, in the DFT code, 2 runs (1 to 8 atoms): 5 to 1,818 s each on 4 vCPUs (AMD EPYC, Intel Xeon).", "single points in four functionals, with PBE0's charges and bond orders, in the DFT code, 2 runs (1 to 8 atoms): 7 to 187 s each on 4 vCPUs (AMD EPYC, Intel Xeon).", "PBE0 single points without and with spin–orbit coupling, in the DFT code, 3 runs (2 to 9 atoms): 3 to 83 s each on 4 vCPUs (AMD EPYC).", "CCSD(T) in a triple-zeta basis, and MP2 in a quadruple-zeta one, in the DFT code, 2 runs (8 to 9 atoms): 104 to 379 s each on 16 vCPUs (AMD EPYC).", "CCSD(T) in a triple-zeta basis, and MP2 in a quadruple-zeta one, in the DFT code (1 atoms): 4 s on 4 vCPUs (AMD EPYC).", "PBE0-D3(BJ) single points of the two unrelaxed fragments, in the DFT code (8 atoms): 20 s on 4 vCPUs (AMD EPYC)."]}